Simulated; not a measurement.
{"formula": "C6H14N2O2Si", "space_group": "P-1", "property": "spin–orbit splittings at the band edges", "method": {"name": "r²SCAN with spin–orbit coupling", "program": "dft", "known_error": "In our tests on 11 semiconductors with no atom heavier than tellurium, r²SCAN's split-off energies were typically 5% under the measured ones (in Carrier and Wei, arXiv:cond-mat/0403409), while its gaps are usually too narrow, and its spin splittings have had only one test against measurement (Sakano et al., arXiv:1205.3005)."}, "notes": ["The bands, and so the gap, were made self-consistent with spin–orbit coupling, with no atom moved.", "The crystal has an inversion, which with time reversal keeps every level twofold, so no band's spins are split.", "Coordinates of k are in the reciprocal axes of the conventional cell.", "The remaining notes are on the crystal's structure and ground state.", "In a crystal of molecules, the gap in r²SCAN+rVV10 was typically 35 to 45% narrower than by G₀W₀ in our tests."], "values": {"r²SCAN_gap_without_the_coupling_eV": 4.81, "r²SCAN_gap_with_the_coupling_eV": 4.81, "valence_top_at": "zone-boundary point k = (0.5, 0.5, 0.5)", "conduction_bottom_at": "zone-boundary point k = (0, 0.5, 0)", "valence_spin_splitting_meV": 0, "valence_spin_splitting_coefficient_α_eV_Å": 0, "conduction_spin_splitting_meV": 0, "conduction_spin_splitting_coefficient_α_eV_Å": 0}, "structure": {"cell": {"a": 6.889, "b": 7.248, "c": 10.456, "alpha": 90.79, "beta": 83.31, "gamma": 63.66}, "sites": [["N", "2i", 0.0713, 0.2193, 0.3862], ["N", "2i", 0.3146, 0.3447, 0.0206], ["H", "2i", -0.0343, 0.7649, 0.0493], ["H", "2i", 0.0768, 0.3202, 0.6854], ["H", "2i", 0.1366, 0.0593, 0.6612], ["H", "2i", 0.1929, 0.7263, 0.1272], ["H", "2i", 0.1858, 0.5833, 0.7748], ["H", "2i", 0.1649, 0.8359, 0.9749], ["H", "2i", 0.2706, 0.7859, 0.3959], ["H", "2i", 0.2638, 0.0158, 0.1342], ["H", "2i", 0.2991, 0.5318, 0.3993], ["H", "2i", 0.3144, 0.1491, 0.5779], ["H", "2i", 0.3175, 0.6582, 0.5415], ["H", "2i", 0.403, 0.3329, 0.7851], ["H", "2i", 0.445, 0.5566, 0.8014], ["H", "2i", 0.4027, 0.9558, 0.8287], ["Si", "2i", 0.3564, 0.1353, 0.1972], ["C", "2i", 0.0059, 0.2392, 0.5074], ["C", "2i", 0.1406, 0.7228, 0.0333], ["C", "2i", 0.1447, 0.1894, 0.613], ["C", "2i", 0.2351, 0.6795, 0.4562], ["C", "2i", 0.262, 0.5133, 0.9654], ["C", "2i", 0.328, 0.4936, 0.8231], ["O", "2i", 0.2416, 0.3795, 0.1576], ["O", "2i", 0.3043, 0.1422, 0.3568]], "relaxed_in": "r²SCAN+rVV10", "starting_structure": "a measured one from the Crystallography Open Database"}, "ground_state": {"method": "r²SCAN+rVV10", "program": "dft", "energy_above_hull_meV_per_atom": 368, "magnetic_order": "none"}, "notes_on_the_results": {"notes": ["Without the coupling, neither edge is a threefold level that lies clear of the other bands, so no split-off energy is given.", "The remaining notes are on the crystal's structure and ground state.", "Its volume ends 8% smaller than in the measured structure from which it began. The calculation leaves out thermal and zero-point expansion."]}, "run_times": {"this_property": ["r²SCAN single point, 2 runs (50 atoms): 5 s (24 k-points) and 15 s (90 k-points) on 16 vCPUs (AMD EPYC).", "r²SCAN single point with band energies, 3 runs (50 atoms, 24 k-points): from 7 s (bands at 15 k-points) to 15 s (bands at 88 k-points) on 16 vCPUs (AMD EPYC), summing to 34 s.", "r²SCAN+SOC single point with band energies (50 atoms, 24 k-points, with a search for the band edges over many further k-points): 21 s on 16 vCPUs (AMD EPYC).", "Together these used 20 vCPU-minutes."]}}